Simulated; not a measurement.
{"formula": "Ta2Sb2S7", "space_group": "Imm2", "property": "lattice thermal conductivity", "of": {"temperature_K": 300}, "method": {"name": "the phonons' Boltzmann equation with three-phonon, four-phonon and isotope scattering, and wave-like tunnelling between branches, on forces from r²SCAN+rVV10", "program": "The DFT code, phono3py 4.13 and FourPhonon 1.3, with our own scripts for the force constants", "known_error": "In our test of r²SCAN near 300 K on 44 crystals that are bonded in three dimensions, it lay typically 13% above single crystals' measured values and 50% above polycrystals', and one in ten was off by a factor of 2."}, "notes": ["The crystal is taken as perfectly ordered, and any mixing of its elements on one kind of site, as in a solid solution, would usually lower the conductivity, and greatly if their masses differ widely.", "The conductivity is a mean over directions, for the perfect lattice as it is at 0 K, whether or not that survives to this temperature.", "The force constants were fitted to the forces in 128 randomly displaced supercells, with Born charges found by perturbation theory with r²SCAN.", "The strongest bonds set the cubic forces' share, which says little of a loosely held atom.", "The carriers' medians are weighted by the heat that each mode carries, and that of the free path needn't be the product of the other two. These medians follow whichever modes still carry the heat, so more scattering can raise them.", "The carriers' speed along a direction is only its part that way, and the figures that name no direction are of the mean.", "Branches are counted from the lowest at each wavevector.", "The phonons' mesh has 850 wavevectors, and a listed mode's share of the heat is that of all its equivalent wavevectors together. The modes nearest Γ also stand for the longer waves that the mesh misses, so their shares, and those of the lowest frequencies, depend on the mesh.", "Tunnelling between branches is in the conductivity, and is left out of the shares of the heat and of the medians.", "An element's sites are numbered in the order in which the structure lists them.", "Wavevectors q are in the reciprocal axes of the conventional cell.", "The values leave out spin–orbit coupling."], "caution": "The crystal's structure or ground state is in some doubt; see the notes after the results.", "structure": {"cell": {"a": 3.467, "b": 13.276, "c": 12.176}, "sites": [["Ta", "2a", 0, 0, 0], ["Ta", "2b", 0, 0.5, 0.2583], ["Sb", "4d", 0, 0.2009, 0.5314], ["S", "2a", 0, 0, 0.6011], ["S", "4d", 0, 0.1147, 0.8477], ["S", "4d", 0, 0.3072, 0.1767], ["S", "4d", 0, 0.3909, 0.5844]], "relaxed_in": "r²SCAN+rVV10", "starting_structure": "a calculated one from the Alexandria database"}, "values": {"conductivity_W_per_m_K": 3.2, "conductivity_by_axis_W_per_m_K": {"a": 6.7, "b": 1.9, "c": 0.91}, "isotopically_pure_conductivity_W_per_m_K": 3.2, "conductivity_in_100_nm_grains_W_per_m_K": 1.9, "conductivity_by_axis_within_one_100_nm_grain_W_per_m_K": {"a": 4.2, "b": 1.2, "c": 0.41}, "frequency_below_which_heat_is_carried_in_100_nm_grains_cm-1": {"50%": 53, "90%": 113}, "percent_of_heat_by_the_lowest_three_branches_in_100_nm_grains": 60, "lattice_thermal_diffusivity_mm2_per_s": 2.2, "isochoric_heat_capacity_MJ_per_m3_K": 1.46, "heat_carriers": {"median_free_path_nm": 52, "median_speed_km_per_s": 2.1, "median_lifetime_ps": 23, "percent_of_heat_capacity_that_carries_half_the_heat": 0.78}, "heat_carriers_along_the_best_direction": {"median_speed_km_per_s": 2.0, "median_lifetime_ps": 20, "percent_of_heat_capacity_that_carries_half_the_heat": 0.61}, "heat_carriers_along_the_worst_direction": {"median_speed_km_per_s": 1.4, "median_lifetime_ps": 65, "percent_of_heat_capacity_that_carries_half_the_heat": 0.06}, "frequency_below_which_heat_is_carried_cm-1": {"50%": 35, "90%": 100}, "percent_of_heat_by_frequency_cm-1": {"0 to 20": 22, "20 to 40": 38, "40 to 60": 13, "60 to 80": 7, "80 to 100": 9, "100 to 120": 5, "over 120": 5}, "percent_of_heat_by_branch": {"1": 24, "2": 27, "3": 23, "4": 6, "5": 3, "6": 3, "7 to 33": 14}, "modes_that_carry_the_most_heat": [{"branch": 3, "at": "q = (1/17, 0, 0)", "equivalent_wavevectors": 2, "frequency_cm-1": 28, "speed_km_per_s": 4.8, "lifetime_ps": 100, "percent_of_heat": 5.5}, {"branch": 3, "at": "q = (1/17, 0, 1/5)", "equivalent_wavevectors": 4, "frequency_cm-1": 31, "speed_km_per_s": 4.3, "lifetime_ps": 50, "percent_of_heat": 3.6}, {"branch": 2, "at": "q = (0, 1/5, 0)", "equivalent_wavevectors": 2, "frequency_cm-1": 13, "speed_km_per_s": 2.6, "lifetime_ps": 230, "percent_of_heat": 3.0}, {"branch": 1, "at": "q = (1/17, 0, 0)", "equivalent_wavevectors": 2, "frequency_cm-1": 12, "speed_km_per_s": 2.2, "lifetime_ps": 240, "percent_of_heat": 2.8}, {"branch": 3, "at": "q = (1/17, 1/5, 1/5)", "equivalent_wavevectors": 8, "frequency_cm-1": 35, "speed_km_per_s": 3.8, "lifetime_ps": 26, "percent_of_heat": 2.5}, {"branch": 2, "at": "q = (0, 1/5, 1/5)", "equivalent_wavevectors": 4, "frequency_cm-1": 17, "speed_km_per_s": 2.2, "lifetime_ps": 130, "percent_of_heat": 2.2}, {"branch": 2, "at": "q = (1/17, 0, 0)", "equivalent_wavevectors": 2, "frequency_cm-1": 15, "speed_km_per_s": 2.6, "lifetime_ps": 140, "percent_of_heat": 2.2}, {"branch": 1, "at": "q = (1/17, 0, 1/5)", "equivalent_wavevectors": 4, "frequency_cm-1": 12, "speed_km_per_s": 2.0, "lifetime_ps": 130, "percent_of_heat": 2.0}], "heat_capacity_weighted_anharmonic_linewidth_percent_of_frequency": 1.9, "cubic_forces_at_classical_thermal_displacements_percent_of_harmonic": 15, "four_phonon_percent_of_heat_carrying_phonons_scattering": 9, "tunnelling_percent_of_conductivity": 3}, "ground_state": {"method": "r²SCAN+rVV10", "program": "dft", "energy_above_hull_meV_per_atom": 108, "magnetic_order": "none"}, "notes_on_the_results": {"notes": ["The conductivity would be 14% higher without four-phonon scattering, and 5% lower in the relaxation-time approximation.", "Our own correction for the longest sound waves, which phono3py's mesh samples poorly, gives 13% of the conductivity.", "The grains' walls are taken to scatter every phonon. The conductivity in grains includes 0.11 W/(m K) of tunnelling, which was calculated again with the walls' scattering added to the modes' widths. The values by axis within one grain include tunnelling.", "Tunnelling isn't calculated again for the mean values without four-phonon scattering and with one isotope of each element, but is held at 0.11 W/(m K).", "By the fitted force constants, the lowest optical mode at Γ is 40 cm⁻¹, moving the atoms mostly along b, with 48% of its kinetic energy on Sb, 33% on Ta (33% on Ta2) and 18% on S; and the lowest mode of the waves that double the cell, at the zone-boundary point q = (0, 0, 1), is 18 cm⁻¹, with 60% of its kinetic energy on Sb, 25% on S (13% on S4) and 14% on Ta (13% on Ta1). Under 40 cm⁻¹ the fit can be off by tens of cm⁻¹, and can hide a weak instability. A mode can be low because its atoms are heavy, so these shares needn't show which atom is held most loosely.", "A separate calculation of its harmonic spectrum, by frozen waves, found no imaginary mode at its own wavevectors.", "The remaining notes are on the crystal's structure and ground state.", "In r²SCAN+rVV10, a gap as narrow as this crystal's is often half the real one, or less."]}, "run_times": {"this_property": ["Drawing of randomly displaced supercells: 1 s on 4 vCPUs (AMD EPYC).", "r²SCAN+rVV10 single point, 132 runs: from 10 s (33 atoms, 21 k-points) to 89 s (55 atoms, 18 k-points) on 16 vCPUs, summing to 80 min.", "r²SCAN DFPT permittivity and Born charges with their ground state (11 atoms, 135 k-points, further k-points of its own for the field's response): 71 s on 16 vCPUs (Intel Xeon).", "phono3py and FourPhonon, phonon Boltzmann transport with three-phonon scattering and randomly sampled four-phonon processes, after a fit of force constants to given forces (11 atoms, 850 three-phonon q-points): 3.6 min on 16 vCPUs (AMD EPYC).", "Together these used 23 vCPU-hours."]}}